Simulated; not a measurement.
{"formula": "Cr3Rh2Ir3", "space_group": "Immm", "property": "relaxed structure and formation energy", "method": {"name": "r²SCAN", "program": "dft", "known_error": "On magnetic metals in our tests, it missed measured formation enthalpies by 0.08 eV per atom and volumes by 2% on average. Its competing phases and elements may have used any of our builds. Put on one zero, their energies agreed within 0.13 meV per atom in nine of ten, but about one magnetic run in fifty ended in another state."}, "notes": ["A learned potential took the relaxation's first steps, and DFT finished it. No distortion of lower symmetry was looked for, except any that an order of spins or orbitals brings, so the crystal may be unstable against one.", "The values with spin–orbit coupling rest on a further run, with no atom moved and the spins started along c. All the others leave it out.", "The hull is built from a list of measured and predicted phases of these elements, in the same method. Most of those were relaxed by a learned potential and then loosely by DFT, which in a few left the potential's cell as it was.", "In our tests the cohesive energies of 22 transition metals missed by 0.4 eV per atom on average, and a compound carries its elements' errors in proportion.", "The states at the Fermi level are averaged over about 0.1 eV.", "A label such as Cr1 counts that element's sites, in the structure's order.", "The formation energy is relative to antiferromagnetic bcc Cr, fcc Rh and fcc Ir.", "Our list of phases has no other structure of this formula, so none was compared.", "r²SCAN puts the magnetic metals Cr, Fe and Co too low in energy beside many of their compounds, so one that has been made can seem unstable, most of all where that element is among its competing phases. In our tests, the formation energies of CoSb, Co₂P, Zr₂Co, HfCo₂, FeGe, FeSi and Cr₃Si lay about 0.1 to 0.2 eV per atom above measured ones, but those of Pt's alloys with Cr or Fe (CrPt₃, FePt, FePt₃ and Fe₃Pt) lay about as far below.", "r²SCAN can give a metal moments that are too large, or that the real one lacks, and can choose the wrong order.", "r²SCAN's large moments on Cr made several metals' volumes over 5% too large in our tests."], "caution": "Some of these results are doubtful; see the notes after them.", "structure": {"cell": {"a": 3.748, "b": 3.8, "c": 15.337}, "sites": [["Cr", "2a", 0, 0, 0], ["Cr", "4j", 0.5, 0, 0.3775], ["Rh", "4i", 0, 0, 0.2514], ["Ir", "2c", 0.5, 0.5, 0], ["Ir", "4j", 0.5, 0, 0.1264]], "relaxed_in": "r²SCAN", "before_relaxation": {"source": "a calculated one from the Alexandria database", "space_group": "Immm", "cell": {"a": 3.753, "b": 3.806, "c": 15.268}, "sites": [["Cr", "2a", 0, 0, 0], ["Cr", "4j", 0.5, 0, 0.3774], ["Rh", "4i", 0, 0, 0.2511], ["Ir", "2c", 0.5, 0.5, 0], ["Ir", "4j", 0.5, 0, 0.1242]]}}, "values": {"formation_energy_eV_per_atom": -0.202, "energy_above_hull_meV_per_atom": 16, "cohesive_energy_eV_per_atom": 5.54, "band_gap_eV": 0.0, "states_at_fermi_level_per_eV_per_atom": 0.71, "unenhanced_sommerfeld_coefficient_mJ_per_K2_per_mol_of_atoms": 1.67, "density_g_per_cm3": 14.27, "volume_Å3_per_atom": 13.65, "magnetic_order": "ferrimagnetic", "kind_of_order_is_decided_in_this_method": false, "net_moment_μB_per_formula_unit": 2.21, "formation_energy_with_spin_orbit_eV_per_atom": -0.203, "band_gap_with_spin_orbit_eV": 0.0, "states_at_fermi_level_with_spin_orbit_per_eV_per_atom": 0.73, "dimensions_of_bonding": 3, "is_polar": false, "nearest_neighbours_Å": {"Cr–Ir": 2.65, "Rh–Ir": 2.67}, "neighbours": {"Cr1": "8 Ir (4 at 2.67 and 4 at 2.70 Å) and 4 Cr at 2.67 Å [cuboctahedron]", "Cr2": "6 Ir (2 at 2.65 and 4 at 2.67 Å), 2 Cr at 2.67 Å and 4 Rh (2 at 2.69 and 2 at 2.74 Å) [cuboctahedron]", "Rh": "4 Ir (2 at 2.67 and 2 at 2.68 Å), 4 Rh at 2.67 Å and 4 Cr (2 at 2.69 and 2 at 2.74 Å) [cuboctahedron]", "Ir1": "8 Cr (4 at 2.65 and 4 at 2.67 Å) and 4 Ir at 2.71 Å [cuboctahedron]", "Ir2": "4 Rh (2 at 2.67 and 2 at 2.68 Å), 6 Cr (4 at 2.67 and 2 at 2.70 Å) and 2 Ir at 2.71 Å [cuboctahedron]"}, "lowest_mixture_of_other_formulas": [{"formula": "CrIr", "space_group": "Pmma", "share_of_atoms": 0.5, "formation_energy_eV_per_atom": -0.249, "structure_is_by_analogy": true}, {"formula": "CrRh3", "space_group": "Pm-3m", "share_of_atoms": 0.333, "formation_energy_eV_per_atom": -0.155, "structure_is_from": "the Materials Project"}, {"formula": "CrIr3", "space_group": "Pm-3m", "share_of_atoms": 0.167, "formation_energy_eV_per_atom": -0.249, "structure_is_from": "the Materials Project"}], "energy_above_that_mixture_meV_per_atom": 16}, "notes_on_the_results": {"notes": ["The magnetic order is undecided, since the lowest states are too close to rank with confidence."]}, "run_times": {"relaxation_and_ground_state": ["The learned potential PET-OMat, first guess at the structure, which DFT may not use (8 atoms): 8 s on 4 vCPUs (AMD EPYC).", "r²SCAN single point, 2 runs (8 atoms, spin-polarised): 35 s (96 k-points) and 49 s (320 k-points, light settings) on 4 vCPUs (AMD EPYC).", "r²SCAN relaxation, 6 runs (spin-polarised): from 13 s (8 atoms, 800 k-points, 4 steps) to 41 s (16 atoms, 400 k-points, 3 steps) on 16 vCPUs (AMD EPYC), summing to 2.3 min.", "r²SCAN single point, 7 runs (8 atoms, light settings): from 10 s (320 k-points) to 27 s (320 k-points, spin-polarised) on 4 vCPUs (AMD EPYC), summing to 2.1 min.", "r²SCAN single point, 11 runs (spin-polarised): from 11 s (16 atoms, 160 k-points, light settings) to 28 s (16 atoms, 200 k-points, light settings) on 16 vCPUs (AMD EPYC), summing to 3.5 min.", "r²SCAN single point with band energies (8 atoms, 800 k-points, bands at 296 k-points, spin-polarised): 25 s on 16 vCPUs (AMD EPYC).", "r²SCAN single point with density of states (8 atoms, 243 k-points, 1,944-point k-mesh for the density of states, spin-polarised): 14 s on 16 vCPUs (AMD EPYC).", "r²SCAN+SOC single point with density of states (8 atoms, 243 k-points, 1,944-point k-mesh for the density of states): 39 s on 16 vCPUs (AMD EPYC).", "Together these used 2.1 vCPU-hours."]}}